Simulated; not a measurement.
{"formula": "SrPdCuSb2", "space_group": "P4/nmm", "property": "Mössbauer parameters", "of": {"nucleus": "121Sb"}, "method": {"name": "r²SCAN", "program": "dft", "known_error": "In our tests its isomer shifts missed 16 measured ones by 0.5 mm/s on average, and its quadrupole couplings missed 83 measured ones of various elements, three of them Sb's, by 10% in the median."}, "notes": ["The parameters are for atoms at rest. Velocities are for the γ ray of 37.13 keV. The coupling is eQVzz, for the ground level's tabulated quadrupole moment Q of −543 mb (Stone, IAEA, INDC(NDS)-0833, 2021). A site's number counts its element's sites in the structure's order.", "The isomer shift is against InSb, from the density at the nucleus by a straight line that is fitted to the measured shifts of 16 sites. In our tests that line put InSb itself at +0.47 mm/s, and not at zero. How well it ranks similar crystals hasn't been tested.", "Spin–orbit coupling is left out, which can move the gradients at and beside Sb. In our tests it moved some heavy elements' by next to nothing, and Bi's in Bi₂Se₃ by over half."], "values": {"sites": {"Sb1": {"isomer_shift_mm_per_s": -1.3, "quadrupole_coupling_mm_per_s": 10.96, "Vzz_1e21_V_per_m2": -25.0, "asymmetry": 0, "Vzz_axis": "along c"}, "Sb2": {"isomer_shift_mm_per_s": 1.47, "quadrupole_coupling_mm_per_s": -0.24, "Vzz_1e21_V_per_m2": 0.55, "asymmetry": 0, "Vzz_axis": "along c (towards a neighbouring Cu)"}}, "mean_isomer_shift_mm_per_s": 0.09}, "structure": {"origin_choice": 2, "cell": {"a": 4.687, "c": 10.438}, "sites": [["Sr", "2c", 0.25, 0.25, 0.241], ["Pd", "2a", 0.75, 0.25, 0], ["Cu", "2c", 0.25, 0.25, 0.6253], ["Sb", "2b", 0.75, 0.25, 0.5], ["Sb", "2c", 0.25, 0.25, 0.8712]], "relaxed_in": "r²SCAN", "starting_structure": "a calculated one from the Open Quantum Materials Database"}, "ground_state": {"method": "r²SCAN", "program": "dft", "energy_above_hull_meV_per_atom": 31, "magnetic_order": "none"}, "notes_on_the_results": {"notes": ["By Löwdin's projections, Sb1's valence shell holds 1.70 s and 3.62 p electrons, of which the p orbital along the axis of Vzz holds 1.38 electrons, and the two across it 1.12 each on average; Sb2's valence shell holds 1.51 s and 3.66 p electrons, of which the p orbital along the axis of Vzz holds 1.22 electrons, and the two across it 1.22 each on average. These counts move charge from anions to cations, so they compare only between sites with like neighbours, and to about 0.03 electron. In our tests such counts followed large changes of a gradient, but not always those of about 10%. In a few test crystals an s electron was worth about −19 mm/s of shift, and a p electron +1."]}, "run_times": {"this_property": ["r²SCAN single point with electric field gradients (10 atoms, 1,690 k-points): 18 s on 16 vCPUs (AMD EPYC).", "r²SCAN single point with electric field gradients (10 atoms, 784 k-points): 49 s on 4 vCPUs (Intel Xeon).", "r²SCAN single point (10 atoms, 384 k-points): 40 s on 4 vCPUs (Intel Xeon).", "Together these used 11 vCPU-minutes."]}}